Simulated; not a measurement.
{"formula": "KNa2AlH6", "space_group": "R3", "property": "refractive index and optical absorption", "method": {"name": "r²SCAN by independent particles, moved to HSE06's gap, without excitons, local fields, phonons or spin–orbit coupling", "program": "dft", "known_error": "In our tests on 54 crystals with direct gaps over 1.2 eV, it missed the refractive index measured below the gap by 3% on average, while Abbe numbers were about a quarter too high, and absorption near the edge was often only half the measured."}, "notes": ["The onsets share the error of HSE06's gap. In our tests on 150 semiconductors to which it gave 1 to 4 eV, HSE06 missed the measured gap by 0.3 eV on average, and was up to about 1 eV too narrow in ionic ones.", "The remaining notes are on the crystal's structure and ground state.", "The gap in r²SCAN is typically 20 to 30% too narrow, by our tests."], "caution": "The crystal's structure or ground state is in some doubt; see the notes after the results.", "structure": {"cell": {"a": 5.567, "c": 15.052}, "sites": [["K", "3a", 0, 0, 0], ["Na", "3a", 0, 0, 0.2285], ["Na", "3a", 0, 0, 0.7512], ["Al", "3a", 0, 0, 0.5518], ["H", "9b", 0.0212, 0.2798, 0.4884], ["H", "9b", 0.121, 0.7254, 0.2914]], "relaxed_in": "r²SCAN", "starting_structure": "a calculated one from the Alexandria database"}, "values": {"refractive_index_at_long_wavelengths": 1.68, "electronic_permittivity": 2.83, "refractive_index_at_589_nm": 1.72, "refractive_index_at_589_nm_by_polarisation": {"across c": 1.73, "along c": 1.72}, "birefringence_at_long_wavelengths": 0.01, "birefringence_at_589_nm": 0.011, "abbe_number": 23, "onset_of_direct_absorption_at_1_per_μm_eV": 4.7, "onset_above_band_gap_eV": 0.84, "onset_of_direct_absorption_at_10_per_μm_eV": 5.09, "direct_absorption_at_589_nm_per_μm": 0, "efficiency_of_an_ideal_solar_cell_0.5_μm_thick_by_direct_absorption_percent": 0.0}, "ground_state": {"method": "r²SCAN", "program": "dft", "energy_above_hull_meV_per_atom": 61, "magnetic_order": "none"}, "notes_on_the_results": {"notes": ["Every transition is moved up by 0.54 eV, which makes the least direct gap 4.31 eV, as in HSE06. The band gap in HSE06 is 3.85 eV, and without phonons nothing is absorbed between the two.", "The transition across r²SCAN's least direct gap, at Γ, is weak: its Kane energy 2|p|²/m is 0.04 eV, as a mean over polarisations (0.06 across c and 0.00 along c). That is summed over the 2 transitions within about 0.03 eV of the lowest. The first transition at that point whose mean Kane energy is 1 eV or more lies 1.50 eV higher.", "Direct absorption that is under 1 per μm, but can still matter in a thick piece, begins at the least direct gap of 4.31 eV.", "The polarisations' onsets lie close together: their spread, from where one reaches 1 per μm to where all do, is 0.03 eV.", "Up to 11 eV, the mean ε₂, smoothed by 0.1 eV, has a peak of 6.0 at 7.6 eV.", "The remaining notes are on the crystal's structure and ground state.", "Another structure of this formula, one from the Materials Project in space group P2_1, lies 44 meV per atom below the crystal."]}, "run_times": {"this_property": ["HSE06 single point with band energies (10 atoms, 50 k-points, bands at 3 k-points): 9 s on 16 vCPUs (Intel Xeon).", "r²SCAN single point with independent-particle optics (10 atoms, 5×5×5 k-mesh, 48 bands, k·p interpolation between the k-points): 28 s on 4 vCPUs (Intel Xeon).", "r²SCAN single point with independent-particle optics (10 atoms, 5×5×5 k-mesh, 1 k-point for the optics, 18 empty bands): 8 s on 4 vCPUs (Intel Xeon).", "Together these used 4.8 vCPU-minutes."]}}